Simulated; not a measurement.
{"formula": "Ba2Pd6SbP", "space_group": "R-3m", "property": "Mössbauer parameters", "of": {"nucleus": "121Sb"}, "method": {"name": "r²SCAN", "program": "dft", "known_error": "In our tests its isomer shifts missed 16 measured ones by 0.5 mm/s on average, and its quadrupole couplings missed 83 measured ones of various elements, three of them Sb's, by 10% in the median."}, "notes": ["The parameters are for atoms at rest. Velocities are for the γ ray of 37.13 keV. The coupling is eQVzz, for the ground level's tabulated quadrupole moment Q of −543 mb (Stone, IAEA, INDC(NDS)-0833, 2021).", "The isomer shift is against InSb, from the density at the nucleus by a straight line that is fitted to the measured shifts of 16 sites. In our tests that line put InSb itself at +0.47 mm/s, and not at zero. How well it ranks similar crystals hasn't been tested.", "Spin–orbit coupling is left out, which can move the gradients at and beside Sb. In our tests it moved some heavy elements' by next to nothing, and Bi's in Bi₂Se₃ by over half."], "structure": {"cell": {"a": 6.547, "c": 17.937}, "sites": [["Ba", "6c", 0, 0, 0.2804], ["Pd", "18h", 0.1455, 0.8545, 0.1148], ["Sb", "3a", 0, 0, 0], ["P", "3b", 0, 0, 0.5]], "relaxed_in": "r²SCAN", "starting_structure": "a calculated one from the Alexandria database"}, "values": {"sites": {"Sb": {"isomer_shift_mm_per_s": 2.78, "quadrupole_coupling_mm_per_s": 2.97, "Vzz_1e21_V_per_m2": -6.78, "asymmetry": 0, "Vzz_axis": "along c"}}}, "ground_state": {"method": "r²SCAN", "program": "dft", "energy_above_hull_meV_per_atom": 18, "magnetic_order": "none"}, "notes_on_the_results": {"notes": ["By Löwdin's projections, Sb's valence shell holds 1.44 s and 3.65 p electrons, of which the p orbital along the axis of Vzz holds 1.23 electrons, and the two across it 1.21 each on average. These counts move charge from anions to cations, so they compare only between sites with like neighbours, and to about 0.03 electron. In our tests an imbalance of under 0.2 electron followed the gradient poorly. In a few test crystals an s electron was worth about −19 mm/s of shift, and a p electron +1."]}, "run_times": {"this_property": ["r²SCAN single point with electric field gradients, 2 runs (10 atoms): 13 s (1,024 k-points) and 18 s (2,000 k-points) on 16 vCPUs (AMD EPYC).", "r²SCAN single point (10 atoms, 432 k-points): 31 s on 4 vCPUs (AMD EPYC).", "Together these used 10 vCPU-minutes."]}}